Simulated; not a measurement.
{"material": "amorphous SiO₂/largely crystalline HfO₂ with an oxide layer of 75% Ta and 25% Zr", "family": "dipole layers between amorphous silica and largely crystalline hafnia", "design": {"dopant": "Zr", "codopant": "Ta", "share": 75}, "added_cations_1e14_per_cm2": {"Ta": 5.44, "Zr": 1.81}, "method": "Learned potentials made this structure. NEP89 quenched the two films, and PET-MAD relaxed them, and then, with every mass set to 25 u, melted the middle of the stack at 5000 K, held it at 3200 K for 4.5 ps, cooled it to 1400 K in 9 ps and then to 100 K, and relaxed it. r²SCAN at 500 eV (PAW, Γ point, dipole correction) then relaxed it for up to 12 steps, towards 0.12 eV/Å. Atoms tagged 0 stayed where the potentials put them, and those tagged 2 moved as one body. The undoped stacks' and crystalline oxides' values were calculated beforehand in the DFT code, with the same PAW files. A threshold shift is the vacuum step of a blank, which is the same stack with a layer of HfO₂, less this stack's.", "check_against_measurements": "This method missed its check: for six elements, differences between mean shifts were 0.32 V off, where 0.25 was allowed and predicting no change gives 0.44. That supports a large change's direction, and not its size. The other quantities are unchecked. No measured shift was compared for Zr.", "limits": "There is no silicon channel, gate metal or fixed charge, and the layer was put at the interface by hand. The potentials have no explicit long-range electrostatics. PET-MAD's energies favour large dipoles more than r²SCAN's do, so it probably exaggerates differences between layers. The slab's free faces can set its gap. The melt's height is fixed by an assumed volume for each oxide, which the added thickness mostly repeats.", "note": "This is one small glass. Its step scatters from glass to glass by 0.6 to 1.2 V, depending on the layer, so only the mean of many is a prediction. A state's shares are as the DFT code divides it among the atoms, and another division would give other shares.", "zero_of_the_shifts": "The blank only adds HfO₂ to HfO₂, which should shift nothing, yet its vacuum step lies 0.26 ± 0.05 V from that of the stack with no layer, for an unknown cause. So the zero of these shifts is unsure by about that much, and those from the blank were mostly more negative than the measured ones. This layer's mean shift is negative from the blank and positive from the stack with no layer, so the calculation doesn't show which way it moves a threshold.", "threshold_shift_of_all_cells_V": {"mean": -0.092, "standard_error": 0.071, "cells": 126, "mean_from_the_stack_with_no_layer": 0.18}, "r2SCAN": {"vacuum_step_hafnia_less_silica_eV": -1.277, "slab_gap_eV": 3.594, "highest_filled_state_shares": {"O": 0.96, "Si": 0.0, "Hf": 0.04, "Ta": 0.0, "Zr": 0.0}, "lowest_empty_state_shares": {"O": 0.36, "Si": 0.0, "Hf": 0.05, "Ta": 0.49, "Zr": 0.1}, "threshold_shift_V": -0.308, "largest_force_left_eV_per_angstrom": 0.081, "dopants": {"Ta": {"effective_coordination_number": 4.91, "oxygen_bond_angstrom": 1.933, "share_of_its_oxygens_on_Si": 0.19, "share_of_its_oxygens_on_Hf": 0.63}, "Zr": {"effective_coordination_number": 4.83, "oxygen_bond_angstrom": 2.058, "share_of_its_oxygens_on_Si": 0.0, "share_of_its_oxygens_on_Hf": 0.62}}, "Si_O_Si_bridges": 43, "oxygens_on_one_Si": 9, "O_O_bonds": 0}, "structure_from_the_learned_potentials": {"cell_angstrom": [10.5, 10.5, 30.0], "elements": "O O Si O O O O Si O O O Si O O O Si O Si Si O O O O O O O Si O Si Si O O O Si O O Si O Si O Si O O O O Si O O Si O Si O O O O Si O O Si O O Si Si O O Si Si O Si Si O O O Hf O Hf O Hf Hf Hf Hf Hf O O O O O Hf O O O O O O O Hf O Hf O Hf O Hf O O Hf O Hf O Hf O O O Hf O O O O Hf O O O O O Hf O Hf Hf O O O Hf O Hf O O O O Hf O Hf O O O O O Ta Ta O O O O O O O O O O O Ta O O O O O Zr O Ta O Ta Zr Ta", "tags": "011101100111100111110100110110010101000001100110000011000111101100001101111222121222221211121211222122211122121111222122121211211211111122222121111111111111111111111111111", "positions_angstrom": [[8.967, 6.445, 8.45], [8.535, 9.706, 12.448], [1.463, 3.678, 12.074], [5.096, 6.876, 9.945], [9.405, 0.626, 8.336], [6.07, 0.14, 16.308], [9.222, 4.809, 10.649], [9.169, 3.607, 6.581], [5.308, 5.463, 5.622], [6.287, 5.148, 14.671], [3.399, 8.282, 14.103], [7.086, 10.027, 11.786], [2.746, 7.702, 11.753], [7.286, 8.563, 8.214], [1.901, 3.538, 7.863], [10.084, 10.294, 12.22], [7.413, 0.095, 10.224], [2.058, 4.354, 9.236], [9.055, 10.497, 9.713], [2.772, 9.665, 10.038], [4.008, 9.13, 7.703], [3.63, 4.765, 9.459], [6.119, 5.39, 8.055], [0.86, 5.498, 9.124], [6.856, 1.655, 7.894], [8.5, 4.56, 13.475], [3.455, 10.267, 8.698], [8.01, 2.682, 11.854], [2.322, 9.272, 11.54], [6.698, 5.622, 6.503], [3.082, 10.198, 5.541], [9.885, 0.711, 10.88], [2.336, 0.606, 7.874], [6.438, 2.385, 11.935], [7.866, 4.524, 6.156], [0.176, 0.57, 13.461], [9.377, 0.523, 6.709], [7.292, 7.122, 6.147], [1.704, 3.716, 6.26], [3.676, 7.601, 5.407], [1.979, 0.696, 6.28], [0.709, 9.211, 11.766], [6.016, 8.778, 11.754], [3.804, 6.419, 7.587], [4.608, 0.813, 9.221], [5.524, 5.039, 13.251], [5.936, 2.488, 10.416], [8.884, 2.026, 6.257], [8.414, 7.812, 9.124], [9.402, 3.874, 8.166], [4.685, 5.792, 8.778], [0.396, 0.261, 6.132], [1.745, 3.417, 10.503], [6.969, 6.913, 20.216], [2.661, 4.949, 5.698], [9.754, 5.168, 9.071], [0.123, 4.007, 5.899], [10.446, 3.252, 12.393], [7.764, 4.517, 14.954], [4.006, 5.469, 13.396], [7.673, 7.331, 10.478], [7.172, 8.71, 6.58], [9.037, 3.925, 12.044], [2.972, 10.327, 12.653], [8.358, 9.813, 6.211], [4.127, 9.036, 6.086], [3.829, 6.07, 6.004], [2.122, 2.226, 5.704], [6.191, 7.236, 11.082], [6.053, 1.477, 9.164], [5.762, 9.239, 5.914], [9.472, 8.925, 9.582], [0.324, 4.801, 20.919], [0.714, 8.575, 19.073], [0.545, 5.101, 16.617], [3.919, 9.472, 23.058], [0.417, 5.591, 24.538], [2.166, 1.635, 24.161], [8.937, 0.262, 20.16], [7.414, 4.228, 23.068], [5.645, 8.593, 20.3], [2.167, 6.888, 24.166], [9.157, 5.638, 22.586], [7.419, 8.036, 24.593], [9.154, 0.387, 22.575], [0.416, 8.033, 24.588], [0.962, 2.311, 15.455], [0.416, 4.225, 23.063], [6.204, 8.641, 14.712], [8.253, 7.787, 16.971], [2.594, 1.855, 17.56], [5.669, 8.357, 22.777], [3.389, 4.043, 16.591], [2.166, 5.637, 22.582], [3.921, 9.101, 16.353], [5.675, 5.322, 20.44], [7.414, 2.783, 24.59], [7.416, 9.474, 23.058], [9.163, 3.111, 22.774], [3.688, 2.974, 18.966], [9.166, 8.358, 22.774], [0.415, 9.473, 23.059], [7.411, 0.341, 24.532], [4.338, 6.859, 20.515], [2.004, 1.17, 14.022], [0.372, 9.893, 20.724], [9.162, 1.637, 24.16], [5.665, 3.111, 22.777], [2.482, 0.283, 20.432], [5.668, 5.64, 22.584], [1.139, 10.165, 15.838], [8.588, 5.449, 15.968], [2.496, 5.875, 20.3], [5.536, 9.244, 18.462], [3.918, 0.338, 24.531], [2.168, 3.108, 22.771], [0.417, 2.781, 24.583], [0.225, 3.252, 19.665], [5.664, 0.388, 22.573], [3.917, 8.032, 24.588], [7.475, 4.478, 20.901], [2.167, 8.358, 22.774], [7.38, 9.61, 20.863], [5.668, 6.887, 24.171], [3.88, 4.203, 20.874], [6.421, 8.474, 16.666], [5.664, 1.634, 24.161], [5.29, 2.17, 17.597], [1.979, 4.267, 18.79], [0.408, 0.34, 24.531], [8.879, 5.949, 20.495], [4.933, 4.668, 18.635], [4.048, 0.348, 17.44], [1.055, 7.384, 14.301], [3.944, 9.472, 21.002], [9.394, 2.088, 20.411], [7.413, 5.591, 24.548], [9.165, 6.888, 24.17], [3.913, 2.78, 24.59], [3.917, 4.224, 23.065], [2.164, 0.385, 22.578], [5.597, 6.718, 16.969], [3.916, 5.59, 24.54], [1.316, 7.365, 20.468], [0.545, 7.662, 17.194], [10.445, 0.829, 16.756], [2.496, 6.652, 13.315], [2.907, 6.711, 18.358], [5.643, 3.459, 12.819], [1.828, 2.158, 20.174], [3.009, 6.404, 15.65], [3.662, 0.829, 15.177], [6.198, 6.061, 12.181], [9.288, 4.988, 18.725], [2.418, 2.757, 12.978], [2.346, 9.765, 18.636], [8.783, 0.807, 16.077], [0.032, 2.557, 17.741], [9.519, 6.385, 17.333], [9.482, 7.419, 19.209], [6.266, 0.791, 12.495], [7.491, 3.108, 15.767], [7.732, 1.113, 18.577], [1.553, 5.254, 12.431], [4.64, 9.736, 14.301], [10.068, 10.31, 18.343], [1.549, 3.575, 16.772], [4.119, 1.093, 19.517], [3.992, 5.834, 17.153], [2.044, 8.235, 15.846], [7.016, 1.637, 16.966]]}, "structure_after_r2SCAN": {"cell_angstrom": [10.5, 10.5, 30.0], "elements": "O O Si O O O O Si O O O Si O O O Si O Si Si O O O O O O O Si O Si Si O O O Si O O Si O Si O Si O O O O Si O O Si O Si O O O O Si O O Si O O Si Si O O Si Si O Si Si O O O Hf O Hf O Hf Hf Hf Hf Hf O O O O O Hf O O O O O O O Hf O Hf O Hf O Hf O O Hf O Hf O Hf O O O Hf O O O O Hf O O O O O Hf O Hf Hf O O O Hf O Hf O O O O Hf O Hf O O O O O Ta Ta O O O O O O O O O O O Ta O O O O O Zr O Ta O Ta Zr Ta", "tags": "011101100111100111110100110110010101000001100110000011000111101100001101111222121222221211121211222122211122121111222122121211211211111122222121111111111111111111111111111", "positions_angstrom": [[8.967, 6.445, 8.45], [8.716, 9.669, 12.492], [1.578, 3.671, 12.065], [5.141, 6.86, 9.957], [9.405, 0.626, 8.336], [6.49, 0.274, 16.214], [9.272, 4.799, 10.634], [9.169, 3.607, 6.581], [5.308, 5.463, 5.622], [6.496, 5.187, 14.679], [3.84, 8.196, 13.948], [7.278, 9.96, 11.8], [2.905, 7.624, 11.679], [7.286, 8.563, 8.214], [1.901, 3.538, 7.863], [10.262, 10.24, 12.224], [7.604, -0.013, 10.274], [2.057, 4.366, 9.224], [9.188, 10.432, 9.719], [2.79, 9.617, 10.003], [4.008, 9.13, 7.703], [3.64, 4.759, 9.447], [6.119, 5.39, 8.055], [0.86, 5.498, 9.124], [6.692, 2.006, 7.852], [8.634, 4.633, 13.375], [3.455, 10.267, 8.698], [8.153, 2.639, 11.805], [2.424, 9.176, 11.508], [6.698, 5.622, 6.503], [3.082, 10.198, 5.541], [10.088, 0.617, 10.852], [2.336, 0.606, 7.874], [6.593, 2.329, 11.967], [7.866, 4.524, 6.156], [0.414, 0.563, 13.406], [9.377, 0.523, 6.709], [7.292, 7.122, 6.147], [1.704, 3.716, 6.26], [3.676, 7.601, 5.407], [1.979, 0.696, 6.28], [0.826, 9.093, 11.782], [6.118, 8.765, 11.803], [3.804, 6.419, 7.587], [4.608, 0.813, 9.221], [5.7, 4.987, 13.279], [5.941, 2.475, 10.506], [8.884, 2.026, 6.257], [8.414, 7.812, 9.124], [9.402, 3.874, 8.166], [4.685, 5.792, 8.778], [0.396, 0.261, 6.132], [1.763, 3.425, 10.479], [7.45, 7.054, 20.03], [2.661, 4.949, 5.698], [9.754, 5.168, 9.071], [0.123, 4.007, 5.899], [10.564, 3.246, 12.399], [8.031, 4.646, 14.897], [4.159, 5.322, 13.404], [7.716, 7.353, 10.495], [7.172, 8.71, 6.58], [9.16, 3.904, 12.008], [3.118, 10.234, 12.57], [8.358, 9.813, 6.211], [4.127, 9.036, 6.086], [3.829, 6.07, 6.004], [2.122, 2.226, 5.704], [6.238, 7.218, 11.1], [5.898, 1.714, 9.103], [5.762, 9.239, 5.914], [9.569, 8.86, 9.505], [0.817, 4.948, 20.755], [1.146, 8.715, 18.936], [0.922, 5.196, 16.403], [4.431, 9.652, 22.892], [0.929, 5.771, 24.372], [2.678, 1.815, 23.996], [9.419, 0.429, 20.039], [7.926, 4.408, 22.902], [6.141, 8.736, 20.148], [2.679, 7.068, 24.0], [9.669, 5.818, 22.421], [7.931, 8.216, 24.427], [9.667, 0.567, 22.409], [0.929, 8.214, 24.423], [1.351, 2.391, 15.327], [0.928, 4.405, 22.898], [6.645, 8.822, 14.562], [8.717, 7.961, 16.817], [3.025, 1.969, 17.376], [6.182, 8.538, 22.612], [3.841, 4.136, 16.469], [2.678, 5.817, 22.417], [4.358, 9.199, 16.177], [6.168, 5.471, 20.274], [7.926, 2.963, 24.425], [7.928, 9.654, 22.892], [9.675, 3.292, 22.609], [4.139, 3.103, 18.758], [9.678, 8.538, 22.608], [0.928, 9.653, 22.894], [7.923, 0.521, 24.367], [4.83, 7.005, 20.388], [2.287, 1.129, 13.912], [0.87, 10.043, 20.588], [9.674, 1.817, 23.995], [6.177, 3.291, 22.611], [2.958, 0.412, 20.268], [6.18, 5.82, 22.419], [1.56, 10.27, 15.714], [8.909, 5.612, 15.83], [2.99, 6.033, 20.148], [5.992, 9.352, 18.31], [4.43, 0.518, 24.365], [2.68, 3.288, 22.606], [0.929, 2.961, 24.418], [0.726, 3.389, 19.516], [6.176, 0.568, 22.407], [4.429, 8.212, 24.423], [7.973, 4.645, 20.747], [2.679, 8.538, 22.608], [7.877, 9.751, 20.711], [6.18, 7.067, 24.005], [4.366, 4.366, 20.701], [6.888, 8.635, 16.506], [6.176, 1.814, 23.995], [5.706, 2.308, 17.457], [2.424, 4.408, 18.595], [0.92, 0.52, 24.365], [9.373, 6.101, 20.333], [5.414, 4.816, 18.462], [4.47, 0.457, 17.269], [1.394, 7.5, 14.265], [4.448, 9.642, 20.834], [9.881, 2.254, 20.263], [7.925, 5.771, 24.383], [9.677, 7.068, 24.004], [4.425, 2.96, 24.425], [4.429, 4.404, 22.899], [2.676, 0.565, 22.412], [6.047, 6.885, 16.779], [4.428, 5.77, 24.374], [1.777, 7.5, 20.306], [1.013, 7.748, 17.084], [10.865, 0.963, 16.622], [2.738, 6.623, 13.283], [3.437, 6.839, 18.228], [5.876, 3.401, 12.91], [2.318, 2.298, 20.009], [3.348, 6.465, 15.579], [4.045, 0.858, 14.935], [6.29, 6.024, 12.172], [9.75, 5.142, 18.561], [2.604, 2.725, 12.85], [2.8, 9.876, 18.468], [9.19, 0.92, 15.98], [0.498, 2.687, 17.603], [9.945, 6.516, 17.163], [9.926, 7.577, 19.05], [6.442, 0.731, 12.514], [7.888, 3.234, 15.704], [8.17, 1.25, 18.489], [1.694, 5.233, 12.483], [4.995, 9.741, 14.083], [10.514, 10.45, 18.226], [1.981, 3.704, 16.588], [4.56, 1.218, 19.318], [4.482, 5.942, 17.008], [2.491, 8.33, 15.748], [7.438, 1.754, 16.879]]}, "run_times": ["melt and quench of 2 cells with the learned potential PET-MAD, 64 runs (171 atoms): 2,105 to 7,622 s each on 4 vCPUs (AMD EPYC, Intel Xeon).", "r²SCAN relaxation, 127 runs (171 atoms): 131 to 678 s each on 16 vCPUs (AMD EPYC, Intel Xeon).", "HSE06 single point, 4 runs (171 atoms): 549 to 724 s each on 16 vCPUs (AMD EPYC)."]}